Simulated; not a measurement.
{"formula": "BaCaAlF7", "space_group": "P2/c", "property": "Seebeck coefficient against doping and temperature", "of": {"carriers": "holes"}, "method": {"name": "Boltzmann equation at a constant relaxation time, on HSE06's bands with spin–orbit coupling, as our own script fitted them to its levels and r²SCAN's", "program": "The DFT code and BoltzTraP2 26.3.1", "known_error": "In our only tests with gaps over 1 eV in r²SCAN, on three oxides and TiCoSb, whose gaps reach 2.2 eV, it fell short of all 14 measured coefficients, typically by a third. Our checks add no k-points between the lines that a note describes, so a value can occasionally be off by several times what they show, above all where many bands cross near an edge, as in a supercell."}, "notes": ["Each mass is that of one parabolic band with as many holes and the same conductivity or Seebeck coefficient.", "While one sign of carrier conducts, the coefficient depends on how the relaxation time changes with energy, and not on its length. The second set of values has scattering in proportion to the density of states, which in doped crystals missed measurements by more, nearly always falling short, and sometimes had the wrong sign.", "Doping only moves the Fermi level in the static crystal's bands, which is crude at 10²¹ per cm³. Phonon drag and polarons are left out, and whether the crystal can be so doped or so heated isn't calculated.", "The remaining notes are on the crystal's structure and ground state.", "The gap of a halide in r²SCAN is typically 25 to 35% too narrow, by our tests."], "caution": "Some of these results are doubtful; see the notes after them.", "values": {"net_doping_per_cm3": [1e+18, 1e+19, 1e+20, 1e+21], "seebeck_coefficient_microvolt_per_K": {"300 K": [750, 552, 353, 147], "600 K": [777, 578, 379, 175], "900 K": [840, 641, 443, 252]}, "seebeck_coefficient_with_scattering_by_density_of_states_microvolt_per_K": {"300 K": [727, 528, 330, 128], "600 K": [779, 581, 382, 184], "900 K": [861, 663, 465, 278]}, "seebeck_coefficient_by_axis_microvolt_per_K": {"best conducting": {"300 K": [758, 559, 360, 154], "600 K": [770, 571, 372, 164], "900 K": [799, 600, 402, 201]}, "second": {"300 K": [718, 519, 320, 110], "600 K": [803, 604, 407, 219], "900 K": [952, 753, 557, 376]}, "third": {"300 K": [null, null, null, null], "600 K": [null, null, null, null], "900 K": [null, null, null, null]}}, "conductivity_over_relaxation_time_1e18_per_ohm_m_s": {"300 K": [0.00054, 0.0054, 0.053, 0.45], "600 K": [0.00028, 0.0028, 0.028, 0.24], "900 K": [0.00022, 0.0022, 0.022, 0.2]}, "conductivity_over_relaxation_time_by_axis_1e18_per_ohm_m_s": {"best conducting": {"300 K": [0.0013, 0.013, 0.13, 1.1], "600 K": [0.00069, 0.0068, 0.068, 0.59], "900 K": [0.00048, 0.0048, 0.047, 0.42]}, "second": {"300 K": [0.00028, 0.0028, 0.027, 0.21], "600 K": [0.00013, 0.0013, 0.013, 0.11], "900 K": [0.00014, 0.0014, 0.014, 0.14]}, "third": {"300 K": [null, null, null, null], "600 K": [null, null, null, null], "900 K": [null, null, null, null]}}, "fermi_level_below_the_valence_band_top_eV": {"300 K": [-0.19, -0.13, -0.07, -0.01], "600 K": [-0.42, -0.3, -0.18, -0.05], "900 K": [-0.65, -0.47, -0.29, -0.1]}, "conductivity_mass_in_electron_masses": {"300 K": [52, 52, 53, 62], "600 K": [100, 100, 100, 120], "900 K": [130, 130, 130, 140]}, "seebeck_mass_in_electron_masses": {"300 K": [7.3, 7.3, 7.2, 5.9], "600 K": [4.5, 4.5, 4.4, 3.9], "900 K": [4.9, 4.9, 4.9, 4.9]}, "highest_power_factor_over_relaxation_time_1e10_W_per_m_K2_s": {"300 K": 1.1, "600 K": 0.77, "900 K": 1.3}, "doping_at_that_power_factor_per_cm3": {"300 K": 6e+20, "600 K": 7e+20, "900 K": 1e+21}, "seebeck_coefficient_at_that_power_factor_microvolt_per_K": {"300 K": 200, "600 K": 203, "900 K": 252}, "gap_of_these_bands_eV": 9.5}, "structure": {"cell": {"a": 5.349, "b": 5.366, "c": 19.323, "beta": 103.73}, "sites": [["Ba", "4g", 0.1822, 0.2389, 0.4325], ["Ca", "2e", 0, 0.6784, 0.25], ["Ca", "2f", 0.5, 0.2051, 0.25], ["Al", "4g", 0.3183, 0.226, 0.6195], ["F", "4g", 0.0041, 0.282, 0.5606], ["F", "4g", 0.1581, 0.0304, 0.6756], ["F", "4g", 0.224, 0.3612, 0.3079], ["F", "4g", 0.2619, 0.4848, 0.674], ["F", "4g", 0.3398, 0.0464, 0.0658], ["F", "4g", 0.3838, 0.8604, 0.3188], ["F", "4g", 0.4639, 0.4076, 0.5641]], "relaxed_in": "r²SCAN", "starting_structure": "a measured one from the Crystallography Open Database"}, "ground_state": {"method": "r²SCAN", "program": "dft", "energy_above_hull_meV_per_atom": 0, "magnetic_order": "none"}, "notes_on_the_results": {"notes": ["The holes are so heavy that they may hop rather than move in bands, which the calculation assumes.", "The bands are r²SCAN's, corrected by a fit to HSE06's own levels at 34 k-points. Near the edges the fit misses a point that is left out of it by about 2 meV, on average.", "The bands have a gap of 9.50 eV, against a gap of 8.19 eV in r²SCAN with spin–orbit coupling.", "The sums count the calculated bands' states within 1.2 eV of the band edges, with BoltzTraP2's limit on the Fermi function's argument (fd._FD_XMAX) set to 60. For the second set, our script finds the mean squared velocity at each energy in bins of 0.005 meV, on up to eight randomly shifted k-meshes.", "BoltzTraP2 interpolated the bands from 780 k-points that symmetry leaves distinct, and misses further points near the edges by about 1 meV. The crystal's lattice planes lie up to 18.8 Å apart, so each k-point near a band edge was put on a line of 16 across the zone, at right angles to those planes. As a check, the sums were repeated with lines of half as many, and with a Fourier series that is smoother from one line to the next, each time with other random shifts. That changes the given tables of Seebeck coefficients and conductivities by 3% or less, with a coefficient's size taken as at least 86 μV/K and at most 500. Any that it changes by over 5%, or doesn't give, is null, as is an axis's coefficient wherever its conductivity is. So is any mass or power factor that rests on one, or itself changes by over 10%, or whose best doping isn't settled.", "The values without an axis are for grains of all orientations side by side. In so low a symmetry the axes are the conductivity's principal ones, which are found anew at each doping and temperature. It can conduct under 5% as well along the third as it does at best, so the coefficient there is of little use.", "The highest power factor is sought among the dopings of 10¹⁷ to 10²¹ per cm³ that give the coefficient the carriers' own sign, and leave the Fermi level within 0.5 eV of the gap. At 900 K it is still rising at one of those limits."]}, "run_times": {"this_property": ["r²SCAN+SOC single point with band energies, 5 runs (40 atoms, 18 k-points): from 43 s (bands at 4 k-points) to 2.9 min (bands at 25 k-points) on 16 vCPUs (Intel Xeon), summing to 10 min.", "Gaussian-process model of a hybrid's correction to the bands, 3 runs: 1 to 2 s each on 4 vCPUs, summing to 4 s.", "HSE06+SOC single point with band energies, 5 runs (40 atoms, 9 k-points, bands at 6 k-points, light settings): 2.9 to 4.8 min each on 32 vCPUs (Intel Xeon), summing to 20 min.", "r²SCAN+SOC single point with band energies, 13 runs (40 atoms, 18 k-points): from 88 s to 8.9 min (both of those: bands at 51 k-points) on 16 vCPUs (Intel Xeon), summing to 52 min.", "BoltzTraP2, band interpolation and Boltzmann transport, 3 runs (40 atoms, 36 bands): from 39 s (396 irreducible k-points) to 83 s (780 irreducible k-points) on 4 vCPUs (Intel Xeon), summing to 3.4 min.", "Together these used 27 vCPU-hours."]}}